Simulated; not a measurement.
{"material": "amorphous SiO₂/largely crystalline HfO₂ with an oxide layer of 75% Tc and 25% Nb", "family": "dipole layers between amorphous silica and largely crystalline hafnia", "design": {"dopant": "Nb", "codopant": "Tc", "share": 75}, "added_cations_1e14_per_cm2": {"Nb": 1.81, "Tc": 5.44}, "method": "Learned potentials made this structure. NEP89 quenched the two films, and PET-MAD relaxed them, and then, with every mass set to 25 u, melted the middle of the stack at 5000 K, held it at 3200 K for 4.5 ps, cooled it to 1400 K in 9 ps and then to 100 K, and relaxed it. r²SCAN at 500 eV (PAW, Γ point, dipole correction) then relaxed it for up to 12 steps, towards 0.12 eV/Å. Atoms tagged 0 stayed where the potentials put them, and those tagged 2 moved as one body. The undoped stacks' and crystalline oxides' values were calculated beforehand in the DFT code, with the same PAW files. A threshold shift is the vacuum step of a blank, which is the same stack with a layer of HfO₂, less this stack's. In trials with Tc alone, no chain of bonds joined the silica to the hafnia in 8 of 11 cells. The shift of such a cell is that of two separate faces with the oxide between them, and not of a bonded gate stack.", "check_against_measurements": "This method missed its check: for six elements, differences between mean shifts were 0.32 V off, where 0.25 was allowed and predicting no change gives 0.44. That supports a large change's direction, and not its size. The other quantities are unchecked. No measured shift was compared for Nb. No measured shift was compared for Tc.", "limits": "There is no silicon channel, gate metal or fixed charge, and the layer was put at the interface by hand. The potentials have no explicit long-range electrostatics. PET-MAD's energies favour large dipoles more than r²SCAN's do, so it probably exaggerates differences between layers. The slab's free faces can set its gap. The melt's height is fixed by an assumed volume for each oxide, which the added thickness mostly repeats.", "note": "This is one small glass. Its step scatters from glass to glass by 0.6 to 1.2 V, depending on the layer, so only the mean of many is a prediction. A state's shares are as the DFT code divides it among the atoms, and another division would give other shares.", "zero_of_the_shifts": "The blank only adds HfO₂ to HfO₂, which should shift nothing, yet its vacuum step lies 0.26 ± 0.05 V from that of the stack with no layer, for an unknown cause. So the zero of these shifts is unsure by about that much, and those from the blank were mostly more negative than the measured ones.", "r2SCAN": {"vacuum_step_hafnia_less_silica_eV": 0.592, "slab_gap_eV": 0.636, "highest_filled_state_shares": {"O": 0.96, "Si": 0.0, "Hf": 0.04, "Tc": 0.0, "Nb": 0.0}, "lowest_empty_state_shares": {"O": 0.49, "Si": 0.0, "Hf": 0.03, "Tc": 0.48, "Nb": 0.0}, "threshold_shift_V": -1.365, "largest_force_left_eV_per_angstrom": 0.104, "dopants": {"Nb": {"effective_coordination_number": 4.71, "oxygen_bond_angstrom": 1.934, "share_of_its_oxygens_on_Si": 0.0, "share_of_its_oxygens_on_Hf": 1.0}, "Tc": {"effective_coordination_number": 3.92, "oxygen_bond_angstrom": 1.719, "share_of_its_oxygens_on_Si": 0.16, "share_of_its_oxygens_on_Hf": 0.36}}, "Si_O_Si_bridges": 46, "oxygens_on_one_Si": 4, "O_O_bonds": 0}, "structure_from_the_learned_potentials": {"cell_angstrom": [10.5, 10.5, 32.0], "elements": "O O O O O O Si O O O O Si O Si O O O O O O Si Si O O O Si O O Si Si O O Si O O O Si Si O O O Si O Si O Si O O O O O Si Si Si O O Si Si O Si O Si O Si O O O Si O O O Si O O O Hf O O O Hf Hf Hf O O O Hf Hf O O O O O O O O O O O Hf O O Hf O Hf O Hf O O Hf Hf O O Hf O O Hf Hf Hf O O O O O Hf Hf Hf O O O O O O Hf O O O Hf Hf O O Hf Hf O O O O O O O Tc Tc Tc O O O O O O O O O O Tc O Nb O O O O O O Nb O O O O Tc Tc", "tags": "1000110101101101010001000110101111010011010010111001100011011011001000101211222212112122121222211111122121122121211221122221211112122112111222121111111111111111111111111111111111", "positions_angstrom": [[1.466, 8.278, 12.797], [0.661, 9.747, 8.27], [6.392, 0.08, 6.005], [7.056, 6.276, 7.895], [7.996, 0.864, 11.771], [6.535, 4.301, 9.594], [3.548, 4.322, 8.516], [2.873, 2.302, 14.168], [1.014, 5.761, 5.647], [1.343, 9.632, 10.731], [1.447, 4.996, 15.648], [2.032, 4.522, 5.946], [5.523, 7.543, 10.186], [5.137, 0.868, 11.778], [0.21, 8.219, 6.152], [8.55, 2.126, 9.568], [8.786, 9.761, 6.994], [3.735, 5.5, 9.593], [6.623, 9.384, 8.419], [3.448, 2.837, 9.164], [7.683, 5.137, 8.826], [6.323, 8.983, 9.964], [4.848, 4.446, 7.547], [6.923, 8.059, 6.069], [3.56, 4.6, 5.294], [10.46, 5.756, 9.559], [5.355, 5.174, 11.624], [0.083, 6.417, 8.058], [1.477, 0.036, 9.428], [8.781, 2.547, 8.019], [7.15, 10.111, 15.667], [3.366, 6.997, 11.587], [2.422, 1.663, 12.737], [3.529, 0.824, 11.941], [0.452, 0.403, 5.891], [1.988, 2.914, 11.79], [10.4, 6.648, 6.448], [6.131, 1.59, 6.572], [0.59, 4.24, 9.819], [9.752, 9.518, 12.33], [1.228, 3.154, 5.497], [1.785, 6.957, 11.879], [7.602, 1.926, 7.131], [0.953, 1.858, 6.458], [0.799, 6.689, 10.624], [5.069, 4.354, 5.94], [8.845, 5.72, 9.851], [5.531, 10.213, 10.703], [7.617, 3.5, 11.775], [2.431, 1.623, 7.067], [10.278, 2.245, 7.512], [0.786, 2.877, 10.698], [8.516, 2.273, 11.194], [3.51, 1.493, 8.26], [5.62, 2.829, 5.62], [5.017, 1.381, 7.726], [8.212, 9.758, 11.972], [6.175, 3.847, 11.122], [8.871, 6.285, 5.962], [4.568, 6.322, 10.729], [0.953, 1.541, 9.772], [7.275, 6.494, 6.303], [7.807, 8.936, 10.63], [0.829, 9.677, 12.257], [2.263, 4.556, 7.558], [8.531, 4.134, 7.887], [5.419, 2.406, 11.258], [10.399, 9.663, 6.824], [6.222, 5.468, 5.548], [3.064, 0.186, 9.069], [1.268, 0.545, 13.001], [7.186, 9.444, 6.884], [4.575, 4.396, 14.512], [3.996, 10.239, 26.694], [3.816, 9.67, 18.452], [9.207, 0.216, 22.573], [9.232, 2.593, 24.692], [7.492, 7.799, 26.648], [7.498, 10.242, 26.696], [5.743, 3.84, 26.276], [4.294, 4.876, 21.658], [7.494, 1.182, 25.171], [7.58, 3.846, 15.228], [5.611, 9.762, 22.064], [3.993, 2.546, 26.643], [9.807, 6.246, 19.179], [3.998, 6.427, 25.17], [9.245, 0.063, 24.882], [8.023, 7.711, 20.573], [3.992, 4.99, 26.702], [0.945, 5.357, 18.566], [2.238, 2.586, 24.691], [0.498, 4.986, 26.706], [9.24, 7.84, 24.691], [5.747, 0.064, 24.879], [7.309, 9.187, 13.143], [4.594, 4.381, 19.627], [8.803, 7.616, 18.082], [2.918, 5.164, 18.62], [8.441, 5.024, 19.828], [3.473, 6.784, 17.785], [5.747, 9.092, 26.268], [5.741, 2.59, 24.688], [6.498, 7.854, 21.97], [7.493, 4.991, 26.706], [9.409, 7.5, 22.411], [7.443, 1.199, 22.926], [0.488, 2.544, 26.647], [9.242, 3.841, 26.281], [4.313, 9.738, 20.338], [5.746, 5.311, 24.886], [2.926, 8.844, 21.579], [7.495, 6.43, 25.176], [2.153, 0.676, 20.824], [4.984, 1.12, 20.495], [2.249, 9.089, 26.269], [0.499, 6.424, 25.174], [6.663, 4.168, 20.044], [2.562, 3.348, 21.731], [2.254, 7.836, 24.684], [7.487, 2.548, 26.649], [4.002, 7.797, 26.642], [9.246, 5.314, 24.894], [2.002, 10.289, 22.762], [3.995, 1.178, 25.169], [8.778, 1.183, 19.116], [0.205, 7.13, 20.735], [7.726, 6.568, 23.017], [0.393, 9.076, 22.653], [0.503, 7.795, 26.641], [0.144, 7.301, 15.218], [2.246, 5.308, 24.884], [9.246, 9.093, 26.274], [9.436, 0.27, 20.677], [0.058, 2.719, 20.519], [0.496, 10.236, 26.7], [4.01, 8.474, 16.936], [1.988, 7.064, 22.0], [3.862, 0.986, 23.026], [2.243, 0.06, 24.88], [0.494, 1.176, 25.173], [2.244, 3.84, 26.276], [6.643, 4.245, 17.855], [5.748, 7.839, 24.684], [5.94, 5.868, 21.26], [5.232, 2.163, 15.815], [7.564, 10.214, 18.609], [4.459, 9.914, 15.386], [5.976, 8.111, 17.418], [6.028, 9.607, 14.533], [1.499, 6.432, 14.782], [3.945, 3.15, 15.427], [5.65, 0.554, 13.286], [5.807, 7.927, 14.638], [2.927, 7.299, 15.216], [10.007, 2.631, 11.654], [9.15, 5.218, 16.993], [1.845, 9.245, 16.74], [2.743, 5.85, 20.606], [1.497, 5.809, 13.037], [5.652, 8.283, 20.034], [0.072, 0.491, 15.524], [1.719, 2.392, 20.57], [0.245, 0.693, 18.271], [7.248, 8.4, 18.747], [2.323, 2.88, 19.062], [0.482, 6.353, 23.092], [3.46, 3.929, 16.906], [8.118, 9.086, 22.65], [3.708, 6.322, 22.936], [7.509, 2.386, 19.936], [5.594, 1.324, 22.252], [5.641, 3.265, 21.837], [8.804, 2.456, 17.346], [2.395, 1.478, 16.618], [0.543, 1.124, 23.024], [1.15, 0.337, 16.794], [8.036, 3.944, 16.833]]}, "structure_after_r2SCAN": {"cell_angstrom": [10.5, 10.5, 32.0], "elements": "O O O O O O Si O O O O Si O Si O O O O O O Si Si O O O Si O O Si Si O O Si O O O Si Si O O O Si O Si O Si O O O O O Si Si Si O O Si Si O Si O Si O Si O O O Si O O O Si O O O Hf O O O Hf Hf Hf O O O Hf Hf O O O O O O O O O O O Hf O O Hf O Hf O Hf O O Hf Hf O O Hf O O Hf Hf Hf O O O O O Hf Hf Hf O O O O O O Hf O O O Hf Hf O O Hf Hf O O O O O O O Tc Tc Tc O O O O O O O O O O Tc O Nb O O O O O O Nb O O O O Tc Tc", "tags": "1000110101101101010001000110101111010011010010111001100011011011001000101211222212112122121222211111122121122121211221122221211112122112111222121111111111111111111111111111111111", "positions_angstrom": [[1.44, 8.254, 12.787], [0.661, 9.747, 8.27], [6.392, 0.08, 6.005], [7.056, 6.276, 7.895], [7.972, 0.852, 11.762], [6.535, 4.296, 9.593], [3.548, 4.322, 8.516], [2.782, 2.254, 14.192], [1.014, 5.761, 5.647], [1.341, 9.621, 10.726], [1.097, 4.922, 15.598], [2.032, 4.522, 5.946], [5.482, 7.553, 10.177], [5.103, 0.852, 11.81], [0.21, 8.219, 6.152], [8.546, 2.118, 9.562], [8.786, 9.761, 6.994], [3.726, 5.503, 9.585], [6.623, 9.384, 8.419], [3.448, 2.837, 9.164], [7.683, 5.137, 8.826], [6.293, 8.991, 9.968], [4.848, 4.446, 7.547], [6.923, 8.059, 6.069], [3.56, 4.6, 5.294], [10.449, 5.753, 9.556], [5.346, 5.167, 11.611], [0.083, 6.417, 8.058], [1.478, 0.034, 9.432], [8.781, 2.547, 8.019], [6.974, 10.057, 15.742], [3.343, 6.965, 11.595], [2.372, 1.645, 12.736], [3.489, 0.839, 11.924], [0.452, 0.403, 5.891], [1.958, 2.912, 11.798], [10.4, 6.648, 6.448], [6.131, 1.59, 6.572], [0.568, 4.234, 9.818], [9.728, 9.485, 12.293], [1.228, 3.154, 5.497], [1.76, 6.937, 11.871], [7.602, 1.926, 7.131], [0.953, 1.858, 6.458], [0.787, 6.694, 10.602], [5.069, 4.354, 5.94], [8.836, 5.725, 9.85], [5.498, 10.22, 10.7], [7.614, 3.495, 11.763], [2.431, 1.623, 7.067], [10.278, 2.245, 7.512], [0.768, 2.869, 10.698], [8.5, 2.255, 11.191], [3.51, 1.493, 8.26], [5.62, 2.829, 5.62], [5.017, 1.381, 7.726], [8.178, 9.747, 12.0], [6.166, 3.833, 11.122], [8.871, 6.285, 5.962], [4.552, 6.318, 10.73], [0.949, 1.539, 9.766], [7.275, 6.494, 6.303], [7.756, 8.92, 10.661], [0.801, 9.65, 12.242], [2.263, 4.556, 7.558], [8.531, 4.134, 7.887], [5.414, 2.393, 11.285], [10.399, 9.663, 6.824], [6.222, 5.468, 5.548], [3.064, 0.186, 9.069], [1.228, 0.517, 12.99], [7.186, 9.444, 6.884], [4.653, 4.134, 14.718], [3.592, 10.055, 26.744], [3.474, 9.579, 18.484], [8.811, 0.035, 22.649], [8.829, 2.409, 24.742], [7.089, 7.615, 26.698], [7.095, 10.058, 26.746], [5.34, 3.656, 26.326], [3.911, 4.751, 21.699], [7.091, 0.998, 25.221], [7.324, 3.611, 15.274], [5.226, 9.611, 22.121], [3.59, 2.362, 26.693], [9.426, 6.06, 19.246], [3.595, 6.243, 25.22], [8.842, -0.121, 24.932], [7.656, 7.533, 20.615], [3.589, 4.806, 26.752], [0.579, 5.16, 18.643], [1.835, 2.402, 24.741], [0.095, 4.802, 26.756], [8.837, 7.656, 24.741], [5.344, -0.12, 24.929], [7.312, 9.21, 13.2], [4.222, 4.243, 19.649], [8.472, 7.457, 18.141], [2.548, 5.092, 18.703], [8.038, 4.849, 19.874], [3.062, 6.71, 17.819], [5.344, 8.908, 26.318], [5.338, 2.406, 24.738], [6.118, 7.688, 22.029], [7.09, 4.807, 26.756], [9.024, 7.303, 22.474], [7.053, 1.025, 22.965], [0.085, 2.36, 26.697], [8.839, 3.657, 26.331], [3.957, 9.592, 20.392], [5.343, 5.127, 24.936], [2.546, 8.729, 21.621], [7.092, 6.246, 25.226], [1.759, 0.57, 20.83], [4.613, 0.969, 20.555], [1.846, 8.904, 26.319], [0.096, 6.24, 25.224], [6.274, 3.972, 20.099], [2.059, 3.255, 21.705], [1.851, 7.652, 24.734], [7.084, 2.364, 26.699], [3.599, 7.613, 26.692], [8.843, 5.13, 24.944], [1.611, 10.158, 22.814], [3.592, 0.994, 25.219], [8.47, 1.03, 19.211], [-0.175, 6.924, 20.798], [7.33, 6.389, 23.054], [0.04, 8.881, 22.702], [0.1, 7.611, 26.691], [-0.071, 7.283, 15.061], [1.843, 5.124, 24.934], [8.843, 8.909, 26.324], [9.095, 0.089, 20.753], [-0.338, 2.508, 20.342], [0.093, 10.051, 26.75], [3.732, 8.374, 17.009], [1.591, 6.952, 22.09], [3.448, 0.831, 23.068], [1.84, -0.124, 24.93], [0.091, 0.992, 25.223], [1.841, 3.656, 26.326], [6.307, 4.019, 17.867], [5.344, 7.655, 24.734], [5.551, 5.716, 21.294], [4.906, 1.907, 16.152], [7.262, 10.054, 18.678], [4.318, 9.657, 15.337], [5.648, 7.953, 17.467], [5.941, 9.484, 14.561], [1.271, 6.348, 14.744], [3.783, 2.992, 15.565], [5.55, 0.482, 13.327], [5.923, 7.804, 14.621], [2.711, 7.144, 15.233], [9.99, 2.61, 11.649], [8.809, 5.054, 17.072], [1.576, 9.176, 16.634], [2.399, 5.78, 20.644], [1.424, 5.764, 12.992], [5.297, 8.144, 20.082], [-0.253, 0.396, 15.467], [1.341, 2.256, 20.509], [-0.068, 0.463, 18.233], [6.924, 8.245, 18.819], [2.039, 2.728, 19.045], [0.101, 6.177, 23.147], [3.119, 3.872, 16.893], [7.733, 8.902, 22.682], [3.305, 6.163, 22.989], [7.152, 2.202, 19.986], [5.201, 1.159, 22.327], [5.233, 3.11, 21.875], [8.52, 2.289, 17.426], [2.034, 1.42, 16.599], [0.14, 0.95, 23.061], [0.824, 0.233, 16.737], [7.732, 3.752, 16.888]]}, "run_times": ["melt and quench of 2 cells with the learned potential PET-MAD, 64 runs (178 atoms): 2,289 to 5,426 s each on 4 vCPUs (AMD EPYC, Intel Xeon).", "r²SCAN relaxation, 127 runs (178 atoms): 216 to 880 s each on 16 vCPUs (AMD EPYC, Intel Xeon).", "HSE06 single point, 4 runs (178 atoms): 954 to 1,669 s each on 16 vCPUs (AMD EPYC, Intel Xeon)."]}